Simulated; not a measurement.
{"material": "amorphous Al₉₅Zr₅ oxide", "family": "amorphous high-κ oxides", "design": {"base": "Al", "second": "Zr", "second_percent": 5, "third": null, "third_percent": 0, "fourth": null, "fourth_percent": 0, "nitrogen": 0}, "nominal_atomic_percent": {"Al": 37.62, "O": 60.4, "Zr": 1.98}, "method": "One cell of this glass, which learned potentials quenched from the melt and DFT then relaxed. One cell's values scatter about the glass's. Springs kept the hot anions from pairing. So fast a quench leaves more disorder than a real glass has, and the composition may really crystallise or unmix. VASP then calculated the cells in r²SCAN+rVV10 at one k-point, without spin. A cell counts as relaxed if no force is over 0.15 eV/Å. A learned potential proposes how the ions follow a strain or a field, and directions in which it slides are pinned. That can leave one cell's modulus a fifth too high. The moduli are Voigt's averages, an upper bound. Neighbours are counted within 1.32 times the cation's usual distance to its three nearest anions, and their means are over the cations. The mean bond length averages each kind of bond's median. The formation energy is from the elements' crystals and molecules, whose runs had their own cutoff and k-meshes, with no correction. The electrons' responses are plain r²SCAN's. The spectrum is of independent electrons on a finer mesh, with the empty bands raised by HSE06's shift. Tauc's line is fitted where α is 30,000 to 100,000 per cm, and no gap is given where it ends well below the cells' lowest transitions. The index is at 633 nm, from ε∞ in a finite field, with that spectrum's dispersion.", "check_against_measurements": {"summary": "Against measurements on dense films and bulk glasses of oxides and oxynitrides, this method's mean error, and its root-mean-square error in a change, were: density 1% low and 5% (45 cases); Young's modulus 18% low and 21% (29 cases); index 1% high and 3% (34 cases); dielectric constant κ 3% low and 37% (76 cases); Tauc gap 13% low and 23% (31 cases, and 1 with no value). Over amorphous materials of all sorts, they were 1% high and 2% for 50 bond lengths, and 1% high and 13% for 53 coordination numbers. No formation energy or thermal conductivity was compared.", "properties": {"density": {"bar": "met", "least_change_taken_as_resolved": "12%"}, "Young's modulus": {"bar": "missed, with an error in a change of 21% (23% among films), against a bar of 11% and 64% for predicting no change", "least_change_taken_as_resolved": "26%"}, "refractive index": {"bar": "missed, with an error in a change of 4.1% among films, against a bar of 3.5% and 19% for predicting no change", "least_change_taken_as_resolved": "7%"}, "dielectric constant κ": {"bar": "missed, with an error in a change of 37% (45% among films), against a bar of 15% and 90% for predicting no change", "least_change_taken_as_resolved": "57%"}, "Tauc gap": {"bar": "missed, with an error in a change of 23%, against a bar of 9% and 39% for predicting no change", "least_change_taken_as_resolved": "26%"}, "mean bond length": {"bar": "missed, with an error in a change of 2.7% among films, against a bar of 2% and 22% for predicting no change", "least_change_taken_as_resolved": "4%"}, "mean coordination number": {"bar": "missed, with an error in a change of 13% (15% among films), against a bar of 10% and 69% for predicting no change", "least_change_taken_as_resolved": "17%"}}}, "atoms_in_the_cell": {"Al": 38, "O": 61, "Zr": 2}, "density_g_per_cm3": 3.387, "youngs_modulus_gpa": 179.112, "mean_coordination": 4.7, "mean_bond_length_angstrom": 1.834, "formation_energy_ev_per_atom": -3.261, "static_dielectric_constant": 9.644, "refractive_index": 1.72, "tauc_gap_ev": 6.037, "bulk_modulus_gpa": 134.719, "shear_modulus_gpa": 70.053, "electronic_dielectric_constant": 2.91, "hse06_gap_between_levels_at_gamma_ev": 5.532, "failures": [], "structure_from_the_learned_potential": {"cubic_cell_side_angstrom": 10.232, "positions_angstrom": {"Al": [[1.045, 7.404, 1.222], [4.067, 1.457, 5.406], [8.61, 5.585, 7.361], [5.99, 3.93, 5.747], [5.777, 7.936, 1.867], [2.983, 4.245, 2.413], [7.006, 8.824, 6.005], [4.956, 2.47, 0.621], [1.528, 6.947, 8.315], [8.081, 8.808, 8.741], [4.683, 8.933, 4.689], [8.709, 2.428, 6.331], [4.08, 1.303, 2.874], [0.497, 0.494, 8.642], [6.875, 0.443, 1.233], [0.795, 0.036, 1.445], [9.956, 4.74, 2.309], [0.541, 2.598, 0.984], [3.281, 8.701, 2.102], [0.069, 4.652, 5.314], [6.988, 3.716, 8.709], [7.19, 5.824, 3.25], [7.679, 3.177, 2.023], [9.602, 9.905, 6.178], [1.949, 6.533, 4.244], [3.596, 1.873, 8.121], [9.486, 7.231, 4.663], [9.179, 6.15, 9.796], [5.408, 5.19, 0.744], [4.619, 6.298, 4.66], [0.656, 3.195, 7.983], [1.035, 1.587, 4.336], [2.766, 4.343, 9.719], [7.026, 1.258, 4.385], [2.877, 4.671, 6.776], [8.544, 8.114, 1.703], [6.597, 0.926, 8.551], [2.17, 8.916, 5.808]], "O": [[9.221, 3.345, 1.191], [0.962, 0.106, 5.466], [5.086, 7.615, 3.413], [8.367, 7.182, 3.216], [2.396, 9.776, 1.0], [8.677, 8.521, 5.571], [0.236, 1.0, 0.092], [6.413, 2.353, 9.799], [5.257, 1.79, 4.124], [7.596, 7.164, 7.838], [8.285, 4.526, 2.997], [7.518, 2.261, 7.714], [4.677, 7.843, 8.575], [8.441, 7.712, 10.2], [6.432, 6.32, 1.63], [1.795, 7.631, 9.915], [5.714, 7.592, 5.849], [3.836, 2.964, 9.508], [4.484, 5.197, 6.272], [9.687, 9.43, 8.001], [1.299, 3.906, 2.039], [0.707, 1.338, 2.568], [7.095, 9.07, 1.936], [10.096, 6.076, 1.08], [2.769, 1.927, 4.305], [5.178, 0.881, 1.405], [3.313, 5.326, 3.744], [7.302, 2.892, 5.171], [3.297, 7.588, 5.057], [3.622, 2.693, 1.897], [8.321, 4.804, 9.176], [2.306, 3.085, 7.303], [8.559, 0.862, 5.433], [2.263, 0.629, 8.519], [0.35, 5.666, 3.73], [7.036, 9.689, 7.523], [4.464, 8.346, 0.847], [6.019, 5.198, 4.37], [0.014, 2.925, 4.89], [7.547, 1.49, 2.562], [6.913, 4.715, 7.086], [1.141, 3.524, 9.684], [3.601, 5.105, 0.903], [3.718, 10.003, 5.87], [2.638, 5.504, 8.366], [10.11, 1.698, 7.556], [6.288, 9.839, 4.756], [9.662, 4.051, 7.021], [6.031, 3.738, 1.54], [1.638, 5.377, 5.812], [8.962, 5.861, 5.623], [10.172, 8.769, 1.738], [3.772, 9.821, 3.322], [4.695, 2.495, 6.677], [7.489, 10.216, 9.859], [2.176, 7.396, 2.53], [4.76, 0.547, 8.684], [10.109, 6.374, 8.301], [2.161, 8.36, 7.508], [5.689, 5.062, 9.268], [0.882, 7.845, 4.949]], "Zr": [[3.428, 9.204, 9.253], [5.665, 6.474, 7.684]]}}, "structure_relaxed_by_dft": {"cubic_cell_side_angstrom": 10.23, "positions_angstrom": {"Al": [[1.04, 7.391, 1.225], [4.063, 1.461, 5.402], [8.604, 5.582, 7.36], [5.989, 3.93, 5.745], [5.779, 7.94, 1.874], [2.983, 4.241, 2.416], [7.003, 8.824, 6.006], [4.954, 2.467, 0.62], [1.533, 6.944, 8.316], [8.083, 8.808, 8.742], [4.683, 8.927, 4.69], [8.707, 2.428, 6.325], [4.08, 1.299, 2.871], [0.493, 0.493, 8.64], [6.879, 0.447, 1.23], [0.788, 0.037, 1.446], [9.952, 4.731, 2.315], [0.538, 2.6, 0.979], [3.272, 8.706, 2.086], [0.069, 4.653, 5.313], [6.984, 3.71, 8.711], [7.188, 5.835, 3.258], [7.671, 3.182, 2.024], [9.602, 9.905, 6.176], [1.951, 6.533, 4.241], [3.589, 1.874, 8.122], [9.486, 7.236, 4.662], [9.178, 6.143, 9.795], [5.405, 5.201, 0.746], [4.622, 6.299, 4.669], [0.649, 3.195, 7.978], [1.034, 1.588, 4.334], [2.762, 4.342, 9.721], [7.025, 1.259, 4.385], [2.879, 4.67, 6.777], [8.542, 8.112, 1.701], [6.598, 0.924, 8.551], [2.168, 8.918, 5.807]], "O": [[9.216, 3.341, 1.199], [0.962, 0.111, 5.459], [5.116, 7.604, 3.427], [8.372, 7.187, 3.218], [2.391, 9.782, 0.987], [8.675, 8.52, 5.575], [0.237, 1.004, 0.09], [6.412, 2.346, 9.801], [5.257, 1.787, 4.123], [7.597, 7.162, 7.839], [8.279, 4.534, 2.999], [7.513, 2.259, 7.711], [4.682, 7.848, 8.574], [8.443, 7.711, 10.195], [6.443, 6.325, 1.628], [1.793, 7.616, 9.92], [5.709, 7.594, 5.857], [3.829, 2.96, 9.514], [4.482, 5.2, 6.271], [9.688, 9.425, 7.998], [1.3, 3.906, 2.037], [0.702, 1.338, 2.57], [7.097, 9.072, 1.932], [10.085, 6.071, 1.088], [2.768, 1.918, 4.294], [5.181, 0.878, 1.406], [3.314, 5.322, 3.748], [7.301, 2.893, 5.171], [3.3, 7.588, 5.053], [3.627, 2.692, 1.9], [8.32, 4.801, 9.168], [2.302, 3.088, 7.308], [8.554, 0.861, 5.428], [2.259, 0.631, 8.506], [0.352, 5.664, 3.731], [7.038, 9.688, 7.523], [4.466, 8.338, 0.85], [6.023, 5.201, 4.378], [0.019, 2.929, 4.883], [7.542, 1.493, 2.563], [6.911, 4.715, 7.085], [1.137, 3.525, 9.678], [3.599, 5.103, 0.906], [3.713, 10.001, 5.862], [2.646, 5.502, 8.369], [10.104, 1.695, 7.546], [6.286, 9.838, 4.757], [9.649, 4.044, 7.013], [6.025, 3.743, 1.535], [1.639, 5.381, 5.816], [8.966, 5.866, 5.625], [10.171, 8.762, 1.728], [3.782, 9.809, 3.311], [4.688, 2.5, 6.676], [7.493, 10.212, 9.858], [2.176, 7.398, 2.531], [4.763, 0.551, 8.68], [10.112, 6.363, 8.301], [2.161, 8.358, 7.509], [5.685, 5.052, 9.268], [0.884, 7.851, 4.938]], "Zr": [[3.428, 9.21, 9.248], [5.664, 6.472, 7.686]]}}, "run_times": ["melt and quench on the learned potential PET-MAD-S 1.6 (with VASP's single points, to correct its pressure), 6 runs (101 atoms): 2,758 to 4,601 s each on 4 vCPUs (AMD EPYC, Intel Xeon).", "r²SCAN+rVV10 relaxation in VASP, 6 runs (101 atoms): 164 to 343 s each on 16 vCPUs (AMD EPYC, Intel Xeon).", "r²SCAN response to a field in VASP, 4 runs (101 atoms): 673 to 892 s each on 16 vCPUs (AMD EPYC).", "r²SCAN+rVV10 force constants in VASP, 4 runs (101 atoms): 389 to 681 s each on 16 vCPUs (AMD EPYC, Intel Xeon).", "r²SCAN+rVV10 elastic constants in VASP, 6 runs (101 atoms): 510 to 913 s each on 16 vCPUs (AMD EPYC, Intel Xeon).", "HSE06 levels in VASP, 4 runs (101 atoms): 102 to 152 s each on 16 vCPUs (AMD EPYC, Intel Xeon).", "r²SCAN optical spectrum in VASP, 4 runs (101 atoms): 292 to 553 s each on 16 vCPUs (AMD EPYC, Intel Xeon)."]}